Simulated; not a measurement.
{"formula": "Y6Mg2C", "space_group": "C2/m", "property": "Bader charges", "method": {"name": "r²SCAN, with Bader's analysis of the density", "program": "our DFT code", "known_error": "In our tests on over 100 crystals, our DFT code's and VASP's mean charges of an element differed by 0.01 e in the median, and by about 0.3 e at most, in perchlorates, where our DFT code's match a calculation with all the electrons."}, "notes": ["A Bader charge is not an oxidation state: in a salt it's usually smaller, and in an alloy it also counts how the atoms share the space.", "Our own script averages the atoms' charges, and gives any maximum of the density on a bond between two like atoms of a non-metal or metalloid to those atoms.", "Electrons between the atoms, as in an electride, count as an atom's unless the density has a maximum there."], "values": {"mean_charges_e": {"Y": 1.07, "Mg": -1.61, "C": -2.53}, "mean_basin_volumes_Å3": {"Y": 23.6, "Mg": 40.2, "C": 20.8}, "electrons_outside_the_atoms_per_formula_unit": 0.66}, "structure": {"cell": {"a": 12.21, "b": 7.086, "c": 7.066, "beta": 125.31}, "sites": [["Y", "4i", 0.2433, 0, 0.2866], ["Y", "8j", 0.0216, 0.2434, 0.7788], ["Mg", "4i", 0.2506, 0, 0.7517], ["C", "2a", 0, 0, 0]], "relaxed_in": "r²SCAN", "starting_structure": "a calculated one from the Alexandria database"}, "ground_state": {"method": "r²SCAN", "program": "our DFT code", "energy_above_hull_meV_per_atom": 8, "magnetic_order": "none"}, "notes_on_the_results": {"notes": ["The density has maxima away from the nuclei, whose 0.66 electrons per formula unit belong to no atom.", "The basins leave out 3% of the cell, where the density is under 0.001 electrons per bohr³ or belongs to no atom."]}, "run_times": {"this_property": ["Our DFT code, r²SCAN single point with Bader charges (9 atoms, 7×7×7 k-mesh): 15 s on 16 vCPUs (AMD EPYC)."]}}